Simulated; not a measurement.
{"series": "The structure and bands of amorphous In–Ga–Zn oxides with In:Zn = 1:2", "what_changes": "Ga's share of the cations, and the rate of cooling where the members' names differ in it", "about": "These values are gathered from the members' own records, and the series may have further members that aren't given here. A pair of members is compared in the methods that have both. The methods disagree on it if two put it in opposite orders, each by more than any stated margin, and it's otherwise too close to tell if one is within that margin. Signs are counted likewise. A percentage is null where the mean size is within the margin. Agreement between methods doesn't show that they're right.", "quantities": [{"quantity": "gap, in eV", "methods_and_checks": ["Plane-wave PAW calculations in the DFT code, on periodic amorphous cells of about 72 metal atoms, which a learned potential quenched and r²SCAN relaxed. The other methods are single points there, and the nuclei are at rest. DD-PBE0 has 1/ε∞ of exact exchange, and HISS is a double range-separated hybrid. DD-RSH-CAM has Thomas and Fermi's range here, counting the d shells, which isn't fitted to ε(q) as the published method's is. Each value is from six to eight cells, which the methods share, so they can agree on a difference that is only the cells' scatter. Cells that began to crystallise were dropped, and r²SCAN aged the rest by keeping the lower forms that passing defects set off. Real films are sputtered or grown, and not quenched. The gap is from the highest filled level to the lowest empty one. The former is a localised tail state, so it isn't a Tauc gap. Before any ageing, eight cells of InGaZnO₄ that were three times as large had mean gaps at Γ 11 ± 4% narrower in r²SCAN and 7 ± 2% in HSE06 than eight of this size (with standard errors). So the gap isn't converged in size, probably since a larger cell holds a deeper tail state. Against measured films, r²SCAN's densities of InGaZnO₄, In₂O₃ and Ga₂O₃ were 2.3% off and the peaks of six bond lengths 0.9% (root mean squares), within our bars of 5 and 2%. Ten measured gaps, of eight compositions from In:Ga:Zn 1:0:1 to Ga₂O₃, were compared with the nearest of ours. On average HSE06's were 21% too narrow, which misses our bar of 15%, r²SCAN's 56%, TASK's 25% and those of G₀W₀ on r²SCAN 6%, while HISS's were 8% too wide, DD-PBE0's 9% and DD-RSH-CAM's 34%. A measured gap is an extrapolated onset, which leaves out the tail states that set these. HSE06's changes with composition were off by 18% of the measured changes (0.14 eV), within our bar of 50%. With no bar set, for InGaZnO₄ and Ga₂O₃ the root of DD-PBE0's ε∞ was 3 to 5% under the refractive index at 620 to 980 nm, and that ε∞ with the ions' part was 1 and 10% over the static permittivity. The masses and edges weren't checked."], "members": [{"member": "In:Ga:Zn = 1:0:2, cooled at 10 K/ps", "note": "r²SCAN's standard error over 7 cells is 0.03. The two DD hybrids take 1/ε∞ = 0.249. A warning on G₀W₀ on r²SCAN: gw_unconverged_gap (in 1 of 7 cells).", "r²SCAN": 0.94, "TASK": 1.81, "HSE06": 2.04, "HISS": 2.94, "DD-PBE0": 2.72, "DD-RSH-CAM": 3.55, "G₀W₀ on r²SCAN": 2.34}, {"member": "In:Ga:Zn = 1:1:2, cooled at 30 K/ps", "note": "r²SCAN's standard error over 8 cells is 0.02. The two DD hybrids take 1/ε∞ = 0.28.", "r²SCAN": 1.36, "TASK": 2.32, "HSE06": 2.49, "HISS": 3.4, "DD-PBE0": 3.48, "DD-RSH-CAM": 4.29, "G₀W₀ on r²SCAN": 2.95}, {"member": "In:Ga:Zn = 1:3:2, cooled at 10 K/ps", "note": "r²SCAN's standard error over 8 cells is 0.03. The two DD hybrids take 1/ε∞ = 0.294.", "r²SCAN": 1.67, "TASK": 2.71, "HSE06": 2.83, "HISS": 3.77, "DD-PBE0": 3.97, "DD-RSH-CAM": 4.75, "G₀W₀ on r²SCAN": 3.39}], "agreement": {"margin": 0.1, "all methods": {"on_each_member's_sign": {"agree": 3, "disagree": 0}, "on_each_pair's_order": {"agree": 3, "disagree": 0}}, "TASK against r²SCAN": {"on_each_member's_sign": {"agree": 3, "disagree": 0}, "on_each_pair's_order": {"agree": 3, "disagree": 0}, "mean_difference": 0.957, "mean_absolute_difference_as_percent_of_the_mean_size": 72.3, "mean_absolute_difference_in_changes_between_members_as_percent_of_their_mean_size": 23.3}, "HSE06 against r²SCAN": {"on_each_member's_sign": {"agree": 3, "disagree": 0}, "on_each_pair's_order": {"agree": 3, "disagree": 0}, "mean_difference": 1.13, "mean_absolute_difference_as_percent_of_the_mean_size": 85.4, "mean_absolute_difference_in_changes_between_members_as_percent_of_their_mean_size": 8.2}, "HISS against r²SCAN": {"on_each_member's_sign": {"agree": 3, "disagree": 0}, "on_each_pair's_order": {"agree": 3, "disagree": 0}, "mean_difference": 2.05, "mean_absolute_difference_as_percent_of_the_mean_size": 154.7, "mean_absolute_difference_in_changes_between_members_as_percent_of_their_mean_size": 13.7}, "DD-PBE0 against r²SCAN": {"on_each_member's_sign": {"agree": 3, "disagree": 0}, "on_each_pair's_order": {"agree": 3, "disagree": 0}, "mean_difference": 2.07, "mean_absolute_difference_as_percent_of_the_mean_size": 156.2, "mean_absolute_difference_in_changes_between_members_as_percent_of_their_mean_size": 71.2}, "DD-RSH-CAM against r²SCAN": {"on_each_member's_sign": {"agree": 3, "disagree": 0}, "on_each_pair's_order": {"agree": 3, "disagree": 0}, "mean_difference": 2.87, "mean_absolute_difference_as_percent_of_the_mean_size": 217.1, "mean_absolute_difference_in_changes_between_members_as_percent_of_their_mean_size": 64.4}, "G₀W₀ on r²SCAN against r²SCAN": {"on_each_member's_sign": {"agree": 3, "disagree": 0}, "on_each_pair's_order": {"agree": 3, "disagree": 0}, "mean_difference": 1.57, "mean_absolute_difference_as_percent_of_the_mean_size": 118.6, "mean_absolute_difference_in_changes_between_members_as_percent_of_their_mean_size": 43.8}}}, {"quantity": "valence edge against a reference at the O atoms, in eV", "methods_and_checks": ["Plane-wave PAW calculations in the DFT code, on periodic amorphous cells of about 72 metal atoms, which a learned potential quenched and r²SCAN relaxed. The other methods are single points there, and the nuclei are at rest. DD-PBE0 has 1/ε∞ of exact exchange, and HISS is a double range-separated hybrid. DD-RSH-CAM has Thomas and Fermi's range here, counting the d shells, which isn't fitted to ε(q) as the published method's is. Each value is from six to eight cells, which the methods share, so they can agree on a difference that is only the cells' scatter. Cells that began to crystallise were dropped, and r²SCAN aged the rest by keeping the lower forms that passing defects set off. Real films are sputtered or grown, and not quenched. An edge's zero is the electrostatic potential within 0.5 Å of the O nuclei, less the free atom's, as a mean. It depends on the PAW datasets, so only changes between films in one method mean anything. Those aren't band offsets, since the zero moves with O's neighbours, as a core level does. Before any ageing, eight cells of InGaZnO₄ that were three times as large had mean gaps at Γ 11 ± 4% narrower in r²SCAN and 7 ± 2% in HSE06 than eight of this size (with standard errors). So the gap isn't converged in size, probably since a larger cell holds a deeper tail state."], "members": [{"member": "In:Ga:Zn = 1:0:2, cooled at 10 K/ps", "note": "r²SCAN's standard error over 7 cells is 0.03. The two DD hybrids take 1/ε∞ = 0.249.", "r²SCAN": -10.1, "TASK": -10.6, "HSE06": -10.94, "HISS": -11.96, "DD-PBE0": -11.34, "DD-RSH-CAM": -12.21}, {"member": "In:Ga:Zn = 1:1:2, cooled at 30 K/ps", "note": "r²SCAN's standard error over 8 cells is 0.009. The two DD hybrids take 1/ε∞ = 0.28.", "r²SCAN": -10.12, "TASK": -10.61, "HSE06": -10.96, "HISS": -11.98, "DD-PBE0": -11.59, "DD-RSH-CAM": -12.44}, {"member": "In:Ga:Zn = 1:3:2, cooled at 10 K/ps", "note": "r²SCAN's standard error over 8 cells is 0.03. The two DD hybrids take 1/ε∞ = 0.294.", "r²SCAN": -10.12, "TASK": -10.61, "HSE06": -10.96, "HISS": -11.97, "DD-PBE0": -11.69, "DD-RSH-CAM": -12.49}], "agreement": {"margin": 0.09, "all methods": {"on_each_member's_sign": {"agree": 3, "disagree": 0}, "on_each_pair's_order": {"agree": 0, "disagree": 0, "too_close_to_tell": 3}}, "TASK against r²SCAN": {"on_each_member's_sign": {"agree": 3, "disagree": 0}, "on_each_pair's_order": {"agree": 0, "disagree": 0, "too_close_to_tell": 3}, "mean_difference": -0.493, "mean_absolute_difference_as_percent_of_the_mean_size": 4.9, "mean_absolute_difference_in_changes_between_members_as_percent_of_their_mean_size": null}, "HSE06 against r²SCAN": {"on_each_member's_sign": {"agree": 3, "disagree": 0}, "on_each_pair's_order": {"agree": 0, "disagree": 0, "too_close_to_tell": 3}, "mean_difference": -0.84, "mean_absolute_difference_as_percent_of_the_mean_size": 8.3, "mean_absolute_difference_in_changes_between_members_as_percent_of_their_mean_size": null}, "HISS against r²SCAN": {"on_each_member's_sign": {"agree": 3, "disagree": 0}, "on_each_pair's_order": {"agree": 0, "disagree": 0, "too_close_to_tell": 3}, "mean_difference": -1.86, "mean_absolute_difference_as_percent_of_the_mean_size": 18.4, "mean_absolute_difference_in_changes_between_members_as_percent_of_their_mean_size": null}, "DD-PBE0 against r²SCAN": {"on_each_member's_sign": {"agree": 3, "disagree": 0}, "on_each_pair's_order": {"agree": 0, "disagree": 0, "too_close_to_tell": 3}, "mean_difference": -1.43, "mean_absolute_difference_as_percent_of_the_mean_size": 14.1, "mean_absolute_difference_in_changes_between_members_as_percent_of_their_mean_size": null}, "DD-RSH-CAM against r²SCAN": {"on_each_member's_sign": {"agree": 3, "disagree": 0}, "on_each_pair's_order": {"agree": 0, "disagree": 0, "too_close_to_tell": 3}, "mean_difference": -2.27, "mean_absolute_difference_as_percent_of_the_mean_size": 22.4, "mean_absolute_difference_in_changes_between_members_as_percent_of_their_mean_size": null}}}, {"quantity": "conduction edge against a reference at the O atoms, in eV", "methods_and_checks": ["Plane-wave PAW calculations in the DFT code, on periodic amorphous cells of about 72 metal atoms, which a learned potential quenched and r²SCAN relaxed. The other methods are single points there, and the nuclei are at rest. DD-PBE0 has 1/ε∞ of exact exchange, and HISS is a double range-separated hybrid. DD-RSH-CAM has Thomas and Fermi's range here, counting the d shells, which isn't fitted to ε(q) as the published method's is. Each value is from six to eight cells, which the methods share, so they can agree on a difference that is only the cells' scatter. Cells that began to crystallise were dropped, and r²SCAN aged the rest by keeping the lower forms that passing defects set off. Real films are sputtered or grown, and not quenched. An edge's zero is the electrostatic potential within 0.5 Å of the O nuclei, less the free atom's, as a mean. It depends on the PAW datasets, so only changes between films in one method mean anything. Those aren't band offsets, since the zero moves with O's neighbours, as a core level does."], "members": [{"member": "In:Ga:Zn = 1:0:2, cooled at 10 K/ps", "note": "r²SCAN's standard error over 7 cells is 0.008. The two DD hybrids take 1/ε∞ = 0.249.", "r²SCAN": -9.15, "TASK": -8.79, "HSE06": -8.9, "HISS": -9.02, "DD-PBE0": -8.62, "DD-RSH-CAM": -8.66}, {"member": "In:Ga:Zn = 1:1:2, cooled at 30 K/ps", "note": "r²SCAN's standard error over 8 cells is 0.01. The two DD hybrids take 1/ε∞ = 0.28.", "r²SCAN": -8.77, "TASK": -8.29, "HSE06": -8.47, "HISS": -8.58, "DD-PBE0": -8.12, "DD-RSH-CAM": -8.15}, {"member": "In:Ga:Zn = 1:3:2, cooled at 10 K/ps", "note": "r²SCAN's standard error over 8 cells is 0.009. The two DD hybrids take 1/ε∞ = 0.294.", "r²SCAN": -8.45, "TASK": -7.89, "HSE06": -8.13, "HISS": -8.21, "DD-PBE0": -7.72, "DD-RSH-CAM": -7.74}], "agreement": {"margin": 0.03, "all methods": {"on_each_member's_sign": {"agree": 3, "disagree": 0}, "on_each_pair's_order": {"agree": 3, "disagree": 0}}, "TASK against r²SCAN": {"on_each_member's_sign": {"agree": 3, "disagree": 0}, "on_each_pair's_order": {"agree": 3, "disagree": 0}, "mean_difference": 0.467, "mean_absolute_difference_as_percent_of_the_mean_size": 5.3, "mean_absolute_difference_in_changes_between_members_as_percent_of_their_mean_size": 28.6}, "HSE06 against r²SCAN": {"on_each_member's_sign": {"agree": 3, "disagree": 0}, "on_each_pair's_order": {"agree": 3, "disagree": 0}, "mean_difference": 0.29, "mean_absolute_difference_as_percent_of_the_mean_size": 3.3, "mean_absolute_difference_in_changes_between_members_as_percent_of_their_mean_size": 10.0}, "HISS against r²SCAN": {"on_each_member's_sign": {"agree": 3, "disagree": 0}, "on_each_pair's_order": {"agree": 3, "disagree": 0}, "mean_difference": 0.187, "mean_absolute_difference_as_percent_of_the_mean_size": 2.1, "mean_absolute_difference_in_changes_between_members_as_percent_of_their_mean_size": 15.7}, "DD-PBE0 against r²SCAN": {"on_each_member's_sign": {"agree": 3, "disagree": 0}, "on_each_pair's_order": {"agree": 3, "disagree": 0}, "mean_difference": 0.637, "mean_absolute_difference_as_percent_of_the_mean_size": 7.2, "mean_absolute_difference_in_changes_between_members_as_percent_of_their_mean_size": 28.6}, "DD-RSH-CAM against r²SCAN": {"on_each_member's_sign": {"agree": 3, "disagree": 0}, "on_each_pair's_order": {"agree": 3, "disagree": 0}, "mean_difference": 0.607, "mean_absolute_difference_as_percent_of_the_mean_size": 6.9, "mean_absolute_difference_in_changes_between_members_as_percent_of_their_mean_size": 31.4}}}, {"quantity": "electron's effective mass, in m₀", "methods_and_checks": ["Plane-wave PAW calculations in the DFT code, on periodic amorphous cells of about 72 metal atoms, which a learned potential quenched and r²SCAN relaxed. The other methods are single points there, and the nuclei are at rest. Each value is from six to eight cells, which the methods share, so they can agree on a difference that is only the cells' scatter. Cells that began to crystallise were dropped, and r²SCAN aged the rest by keeping the lower forms that passing defects set off. Real films are sputtered or grown, and not quenched. The mass is the mean of three at the conduction band's minimum, with no carriers."], "members": [{"member": "In:Ga:Zn = 1:0:2, cooled at 10 K/ps", "note": "r²SCAN's standard error over 7 cells is 0.001.", "r²SCAN": 0.193, "TASK": 0.251, "HSE06": 0.23}, {"member": "In:Ga:Zn = 1:1:2, cooled at 30 K/ps", "note": "r²SCAN's standard error over 8 cells is 0.002.", "r²SCAN": 0.238, "TASK": 0.299, "HSE06": 0.268}, {"member": "In:Ga:Zn = 1:3:2, cooled at 10 K/ps", "note": "r²SCAN's standard error over 8 cells is 0.002.", "r²SCAN": 0.258, "TASK": 0.315, "HSE06": 0.281}], "agreement": {"margin": 0.004, "all methods": {"on_each_member's_sign": {"agree": 3, "disagree": 0}, "on_each_pair's_order": {"agree": 3, "disagree": 0}}, "TASK against r²SCAN": {"on_each_member's_sign": {"agree": 3, "disagree": 0}, "on_each_pair's_order": {"agree": 3, "disagree": 0}, "mean_difference": 0.0587, "mean_absolute_difference_as_percent_of_the_mean_size": 25.5, "mean_absolute_difference_in_changes_between_members_as_percent_of_their_mean_size": 6.2}, "HSE06 against r²SCAN": {"on_each_member's_sign": {"agree": 3, "disagree": 0}, "on_each_pair's_order": {"agree": 3, "disagree": 0}, "mean_difference": 0.03, "mean_absolute_difference_as_percent_of_the_mean_size": 13.1, "mean_absolute_difference_in_changes_between_members_as_percent_of_their_mean_size": 21.5}}}, {"quantity": "optical permittivity ε∞", "methods_and_checks": ["Plane-wave PAW calculations in the DFT code, on periodic amorphous cells of about 72 metal atoms, which a learned potential quenched and r²SCAN relaxed. The other methods are single points there, and the nuclei are at rest. Each value is from six to eight cells, which the methods share, so they can agree on a difference that is only the cells' scatter. Cells that began to crystallise were dropped, and r²SCAN aged the rest by keeping the lower forms that passing defects set off. Real films are sputtered or grown, and not quenched. DD-PBE0's share of exact exchange is here 1.11 over r²SCAN's ε∞ of the cell."], "members": [{"member": "In:Ga:Zn = 1:0:2, cooled at 10 K/ps", "note": "r²SCAN's standard error over 7 cells is 0.02.", "r²SCAN": 4.55, "DD-PBE0": 4.01}, {"member": "In:Ga:Zn = 1:1:2, cooled at 30 K/ps", "note": "r²SCAN's standard error over 8 cells is 0.03.", "r²SCAN": 4.01, "DD-PBE0": 3.57}, {"member": "In:Ga:Zn = 1:3:2, cooled at 10 K/ps", "note": "r²SCAN's standard error over 8 cells is 0.02.", "r²SCAN": 3.79, "DD-PBE0": 3.4}], "agreement": {"margin": 0.05, "DD-PBE0 against r²SCAN": {"on_each_member's_sign": {"agree": 3, "disagree": 0}, "on_each_pair's_order": {"agree": 3, "disagree": 0}, "mean_difference": -0.457, "mean_absolute_difference_as_percent_of_the_mean_size": 11.1, "mean_absolute_difference_in_changes_between_members_as_percent_of_their_mean_size": 19.7}}}, {"quantity": "ions' part of the static permittivity", "methods_and_checks": ["Plane-wave PAW calculations in the DFT code, on periodic amorphous cells of about 72 metal atoms, which a learned potential quenched and r²SCAN relaxed. The other methods are single points there, and the nuclei are at rest. Each value is from six to eight cells, which the methods share, so they can agree on a difference that is only the cells' scatter. Cells that began to crystallise were dropped, and r²SCAN aged the rest by keeping the lower forms that passing defects set off. Real films are sputtered or grown, and not quenched. The ions' part is harmonic and at fixed strain, and one soft mode can raise it greatly, so a film's is its cells' median."], "members": [{"member": "In:Ga:Zn = 1:0:2, cooled at 10 K/ps", "note": "r²SCAN's standard error over 7 cells is 0.8.", "r²SCAN": 10.1}, {"member": "In:Ga:Zn = 1:1:2, cooled at 30 K/ps", "note": "r²SCAN's standard error over 8 cells is 0.4.", "r²SCAN": 8.0}, {"member": "In:Ga:Zn = 1:3:2, cooled at 10 K/ps", "note": "r²SCAN's standard error over 8 cells is 0.4.", "r²SCAN": 7.9}]}, {"quantity": "density, in g/cm³", "methods_and_checks": ["Plane-wave PAW calculations in the DFT code, on periodic amorphous cells of about 72 metal atoms, which a learned potential quenched and r²SCAN relaxed. The other methods are single points there, and the nuclei are at rest. Each value is from six to eight cells, which the methods share, so they can agree on a difference that is only the cells' scatter. Cells that began to crystallise were dropped, and r²SCAN aged the rest by keeping the lower forms that passing defects set off. Real films are sputtered or grown, and not quenched."], "members": [{"member": "In:Ga:Zn = 1:0:2, cooled at 10 K/ps", "note": "r²SCAN's standard error over 7 cells is 0.03.", "r²SCAN": 6.17}, {"member": "In:Ga:Zn = 1:1:2, cooled at 30 K/ps", "note": "r²SCAN's standard error over 8 cells is 0.04.", "r²SCAN": 5.67}, {"member": "In:Ga:Zn = 1:3:2, cooled at 10 K/ps", "note": "r²SCAN's standard error over 8 cells is 0.03.", "r²SCAN": 5.48}]}, {"quantity": "mean In–O bond, in Å", "methods_and_checks": ["Plane-wave PAW calculations in the DFT code, on periodic amorphous cells of about 72 metal atoms, which a learned potential quenched and r²SCAN relaxed. The other methods are single points there, and the nuclei are at rest. Each value is from six to eight cells, which the methods share, so they can agree on a difference that is only the cells' scatter. Cells that began to crystallise were dropped, and r²SCAN aged the rest by keeping the lower forms that passing defects set off. Real films are sputtered or grown, and not quenched. A metal atom is bonded to each O within 2.65 Å for In, 2.4 for Ga and 2.5 for Zn."], "members": [{"member": "In:Ga:Zn = 1:0:2, cooled at 10 K/ps", "note": "r²SCAN's standard error over 7 cells is 0.003.", "r²SCAN": 2.184}, {"member": "In:Ga:Zn = 1:1:2, cooled at 30 K/ps", "note": "r²SCAN's standard error over 8 cells is 0.002.", "r²SCAN": 2.174}, {"member": "In:Ga:Zn = 1:3:2, cooled at 10 K/ps", "note": "r²SCAN's standard error over 8 cells is 0.004.", "r²SCAN": 2.171}]}, {"quantity": "mean Zn–O bond, in Å", "methods_and_checks": ["Plane-wave PAW calculations in the DFT code, on periodic amorphous cells of about 72 metal atoms, which a learned potential quenched and r²SCAN relaxed. The other methods are single points there, and the nuclei are at rest. Each value is from six to eight cells, which the methods share, so they can agree on a difference that is only the cells' scatter. Cells that began to crystallise were dropped, and r²SCAN aged the rest by keeping the lower forms that passing defects set off. Real films are sputtered or grown, and not quenched. A metal atom is bonded to each O within 2.65 Å for In, 2.4 for Ga and 2.5 for Zn."], "members": [{"member": "In:Ga:Zn = 1:0:2, cooled at 10 K/ps", "note": "r²SCAN's standard error over 7 cells is 0.002.", "r²SCAN": 2.006}, {"member": "In:Ga:Zn = 1:1:2, cooled at 30 K/ps", "note": "r²SCAN's standard error over 8 cells is 0.003.", "r²SCAN": 2.006}, {"member": "In:Ga:Zn = 1:3:2, cooled at 10 K/ps", "note": "r²SCAN's standard error over 8 cells is 0.004.", "r²SCAN": 2.01}]}, {"quantity": "mean number of bonds of In", "methods_and_checks": ["Plane-wave PAW calculations in the DFT code, on periodic amorphous cells of about 72 metal atoms, which a learned potential quenched and r²SCAN relaxed. The other methods are single points there, and the nuclei are at rest. Each value is from six to eight cells, which the methods share, so they can agree on a difference that is only the cells' scatter. Cells that began to crystallise were dropped, and r²SCAN aged the rest by keeping the lower forms that passing defects set off. Real films are sputtered or grown, and not quenched. A metal atom is bonded to each O within 2.65 Å for In, 2.4 for Ga and 2.5 for Zn."], "members": [{"member": "In:Ga:Zn = 1:0:2, cooled at 10 K/ps", "note": "r²SCAN's standard error over 7 cells is 0.05.", "r²SCAN": 5.49}, {"member": "In:Ga:Zn = 1:1:2, cooled at 30 K/ps", "note": "r²SCAN's standard error over 8 cells is 0.04.", "r²SCAN": 5.43}, {"member": "In:Ga:Zn = 1:3:2, cooled at 10 K/ps", "note": "r²SCAN's standard error over 8 cells is 0.07.", "r²SCAN": 5.41}]}, {"quantity": "mean number of bonds of Zn", "methods_and_checks": ["Plane-wave PAW calculations in the DFT code, on periodic amorphous cells of about 72 metal atoms, which a learned potential quenched and r²SCAN relaxed. The other methods are single points there, and the nuclei are at rest. Each value is from six to eight cells, which the methods share, so they can agree on a difference that is only the cells' scatter. Cells that began to crystallise were dropped, and r²SCAN aged the rest by keeping the lower forms that passing defects set off. Real films are sputtered or grown, and not quenched. A metal atom is bonded to each O within 2.65 Å for In, 2.4 for Ga and 2.5 for Zn."], "members": [{"member": "In:Ga:Zn = 1:0:2, cooled at 10 K/ps", "note": "r²SCAN's standard error over 7 cells is 0.01.", "r²SCAN": 4.14}, {"member": "In:Ga:Zn = 1:1:2, cooled at 30 K/ps", "note": "r²SCAN's standard error over 8 cells is 0.03.", "r²SCAN": 4.14}, {"member": "In:Ga:Zn = 1:3:2, cooled at 10 K/ps", "note": "r²SCAN's standard error over 8 cells is 0.04.", "r²SCAN": 4.19}]}, {"quantity": "mean number of bonds of O", "methods_and_checks": ["Plane-wave PAW calculations in the DFT code, on periodic amorphous cells of about 72 metal atoms, which a learned potential quenched and r²SCAN relaxed. The other methods are single points there, and the nuclei are at rest. Each value is from six to eight cells, which the methods share, so they can agree on a difference that is only the cells' scatter. Cells that began to crystallise were dropped, and r²SCAN aged the rest by keeping the lower forms that passing defects set off. Real films are sputtered or grown, and not quenched. A metal atom is bonded to each O within 2.65 Å for In, 2.4 for Ga and 2.5 for Zn."], "members": [{"member": "In:Ga:Zn = 1:0:2, cooled at 10 K/ps", "note": "r²SCAN's standard error over 7 cells is 0.02.", "r²SCAN": 3.94}, {"member": "In:Ga:Zn = 1:1:2, cooled at 30 K/ps", "note": "r²SCAN's standard error over 8 cells is 0.01.", "r²SCAN": 3.57}, {"member": "In:Ga:Zn = 1:3:2, cooled at 10 K/ps", "note": "r²SCAN's standard error over 8 cells is 0.02.", "r²SCAN": 3.31}]}, {"quantity": "mean Ga–O bond, in Å", "methods_and_checks": ["Plane-wave PAW calculations in the DFT code, on periodic amorphous cells of about 72 metal atoms, which a learned potential quenched and r²SCAN relaxed. The other methods are single points there, and the nuclei are at rest. Each value is from six to eight cells, which the methods share, so they can agree on a difference that is only the cells' scatter. Cells that began to crystallise were dropped, and r²SCAN aged the rest by keeping the lower forms that passing defects set off. Real films are sputtered or grown, and not quenched. A metal atom is bonded to each O within 2.65 Å for In, 2.4 for Ga and 2.5 for Zn."], "members": [{"member": "In:Ga:Zn = 1:1:2, cooled at 30 K/ps", "note": "r²SCAN's standard error over 8 cells is 0.004.", "r²SCAN": 1.871}, {"member": "In:Ga:Zn = 1:3:2, cooled at 10 K/ps", "note": "r²SCAN's standard error over 8 cells is 0.003.", "r²SCAN": 1.879}]}, {"quantity": "mean number of bonds of Ga", "methods_and_checks": ["Plane-wave PAW calculations in the DFT code, on periodic amorphous cells of about 72 metal atoms, which a learned potential quenched and r²SCAN relaxed. The other methods are single points there, and the nuclei are at rest. Each value is from six to eight cells, which the methods share, so they can agree on a difference that is only the cells' scatter. Cells that began to crystallise were dropped, and r²SCAN aged the rest by keeping the lower forms that passing defects set off. Real films are sputtered or grown, and not quenched. A metal atom is bonded to each O within 2.65 Å for In, 2.4 for Ga and 2.5 for Zn."], "members": [{"member": "In:Ga:Zn = 1:1:2, cooled at 30 K/ps", "note": "r²SCAN's standard error over 8 cells is 0.03.", "r²SCAN": 4.15}, {"member": "In:Ga:Zn = 1:3:2, cooled at 10 K/ps", "note": "r²SCAN's standard error over 8 cells is 0.03.", "r²SCAN": 4.24}]}]}